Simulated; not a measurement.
{"formula": "Na4Er3YSe8", "space_group": "R-3m", "property": "refractive index and optical absorption", "method": {"name": "r²SCAN+rVV10 by independent particles, moved to HSE06's gap, without excitons, local fields, phonons or spin–orbit coupling", "program": "our DFT code", "known_error": "We have no test with 4f electrons held in the core, and in our tests on 54 other crystals with direct gaps over 1.2 eV, it missed the refractive index measured below the gap by 3% on average."}, "notes": ["The 4f electrons of Er are held in the core, so every transition from or to them is missing, and the real crystal can absorb light below these onsets.", "The onsets share the error of HSE06's gap. In our tests on six semiconductors with 4f electrons in the core, HSE06's gap was narrower than the measured one, mostly an edge of absorption, by 0.35 eV on average and by up to 0.6.", "The remaining notes are on the crystal's structure and ground state.", "Er is calculated as trivalent, with its 4f electrons held in the core, so their moment and levels are left out. Its PAW file is pslibrary's, regenerated with an added f projector that was set by agreement with VASP.", "The gap in r²SCAN+rVV10 is usually too narrow, but the 4f levels that are left out, above all Pr's and Tb's, can really lie inside a wide gap, and make the real one narrower still."], "values": {"refractive_index_at_long_wavelengths": 2.36, "electronic_permittivity": 5.57, "refractive_index_at_589_nm": 2.51, "refractive_index_at_589_nm_by_polarisation": {"across c": 2.57, "along c": 2.39}, "birefringence_at_long_wavelengths": 0.127, "birefringence_at_589_nm": 0.173, "abbe_number": null, "onset_of_direct_absorption_at_1_per_μm_eV": 3.65, "onset_above_band_gap_eV": 0.99, "onset_of_direct_absorption_at_10_per_μm_eV": 3.72, "direct_absorption_at_589_nm_per_μm": 0, "efficiency_of_an_ideal_solar_cell_0.5_μm_thick_by_direct_absorption_percent": 0.6}, "structure": {"cell": {"a": 8.155, "c": 20.59}, "sites": [["Na", "3a", 0, 0, 0], ["Na", "9e", 0.5, 0, 0], ["Er", "9d", 0.5, 0, 0.5], ["Y", "3b", 0, 0, 0.5], ["Se", "6c", 0, 0, 0.2434], ["Se", "18h", 0.1655, 0.8345, 0.0894]], "relaxed_in": "r²SCAN+rVV10", "starting_structure": "a calculated one from the Alexandria database"}, "ground_state": {"method": "r²SCAN+rVV10", "program": "our DFT code", "energy_above_hull_meV_per_atom": 0, "magnetic_order_without_4f_moments": "none"}, "notes_on_the_results": {"notes": ["Every transition is moved up by 0.45 eV, which makes the least direct gap 2.66 eV, as in HSE06. That is also its band gap. The calculated cell is nearly 4 copies of a smaller one, whose bands it folds together, so the least direct gap here may be an indirect gap of that smaller cell.", "The transition across r²SCAN+rVV10's least direct gap, at Γ in this cell's folded zone, is forbidden or nearly so: its Kane energy 2|p|²/m is under 0.01 eV. The first transition at that point whose mean Kane energy is 1 eV or more lies 1.01 eV higher.", "Direct absorption that is under 1 per μm, but can still matter in a thick piece, begins at the least direct gap of 2.66 eV.", "The polarisations' onsets lie close together: their spread, from where one reaches 1 per μm to where all do, is 0.06 eV.", "Up to 10 eV, the mean ε₂, smoothed by 0.1 eV, has peaks of 12 at 4.1 eV and 9.9 at 6.7 eV.", "The mean index rises by 0.1303 from 656 to 486 nm, for an Abbe number of 11.6, which doesn't count, since the crystal absorbs at or near those wavelengths.", "Sunlight (AM1.5G) offers 4.4 mA/cm² above the band gap of 2.66 eV, of which a film 500 nm thick on a mirror, with no reflection at its front, absorbs 0.3. With only the radiative loss of a perfect absorber with that gap, a film's efficiency would be 0.6%."]}, "run_times": {"this_property": ["Our DFT code, HSE06 single point with band energies (16 atoms, 3×3×3 k-mesh, bands at 2 k-points): 2.9 min on 16 vCPUs (Intel Xeon).", "Our DFT code, r²SCAN+rVV10 single point with independent-particle optics (16 atoms, 50 k-points, 197 bands, k·p interpolation between the k-points): 3.6 min on 4 vCPUs (Intel Xeon).", "Our DFT code, r²SCAN+rVV10 single point with independent-particle optics (16 atoms, 50 k-points, 1 k-point for the optics, 48 empty bands): 60 s on 4 vCPUs (Intel Xeon).", "Together these used 65 vCPU-minutes."]}}